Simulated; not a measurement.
{"formula": "Na3VP3O9N", "space_group": "P2_13", "property": "band gap", "method": {"name": "HSE06, without phonons or spin–orbit coupling", "program": "dft", "known_error": "In our tests on seven magnetic oxides of Ti or V, HSE06's gap was 0.9 to 2.2 eV wider than the measured one."}, "notes": ["Excitations within a partly filled d shell can absorb light far below this gap.", "The remaining notes are on the crystal's structure and ground state.", "r²SCAN+U can choose the wrong magnetic order, or give one to a crystal that really has none."], "caution": "The crystal's structure or ground state is in some doubt; see the notes after the results.", "structure": {"cell": {"a": 9.423}, "sites": [["Na", "4a", 0.0088, 0.0088, 0.0088], ["Na", "4a", 0.392, 0.392, 0.392], ["Na", "4a", 0.8016, 0.8016, 0.8016], ["V", "4a", 0.5798, 0.5798, 0.5798], ["P", "12b", 0.0834, 0.245, 0.3325], ["O", "12b", 0.0002, 0.1113, 0.372], ["O", "12b", 0.0226, 0.8532, 0.2272], ["O", "12b", 0.0485, 0.8317, 0.8087], ["N", "4a", 0.1966, 0.1966, 0.1966]], "relaxed_in": "r²SCAN+U (U = 1 eV on V)", "starting_structure": "a measured one from the Crystallography Open Database"}, "values": {"band_gap_eV": 3.43, "gap_type": "direct", "valence_top_at": "Γ", "conduction_bottom_at": "Γ", "least_direct_gap_eV": 3.43, "sizes_of_the_largest_moments_within_atomic_spheres_μB": {"V": 1.56}}, "ground_state": {"method": "r²SCAN+U", "program": "dft", "energy_above_hull_meV_per_atom": 0, "band_gap_eV": 1.76, "magnetic_order": "ferromagnetic", "kind_of_order_is_decided_in_this_method": false}, "notes_on_the_results": {"notes": ["Both edges belong to the majority spin.", "The conduction bands are as low at X, to within 0.01 eV.", "The remaining notes are on the crystal's structure and ground state.", "The magnetic order is undecided, since the lowest states are too close to rank with confidence.", "The gap depends on the order: in r²SCAN+U and on the same k-points, another state, with opposed spins and no net moment, has a gap that is 0.07 eV wider."]}, "run_times": {"this_property": ["HSE06 single point (68 atoms, 2×2×2 k-mesh, spin-polarised): 42 s on 32 vCPUs (AMD EPYC)."]}}